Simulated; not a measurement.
{"series": "The ions of M(PMe3), in the gas", "what_changes": "the central atom, M", "about": "These values are gathered from the members' own records, and the series may have further members that aren't given here. A pair of members is compared in the methods that have both. The methods disagree on it if two put it in opposite orders, each by more than any stated margin, and it's otherwise too close to tell if one is within that margin. Signs are counted likewise. A percentage is null where the mean size is within the margin. Agreement between methods doesn't show that they're right.", "quantities": [{"quantity": "the vertical ionisation energy, in eV", "methods_and_checks": ["Single points in PySCF, in a triple-zeta basis with diffuse functions (quadruple zeta for CCSD(T)), on ωB97X-D3(BJ) structures, with a shared spin–orbit shift and, unless the value is vertical, zero-point energy. A member may never have been made. The check that follows covers only the members that are marked as within it. On 24 measured vertical ionisation energies of transition metals' compounds (d⁰ and d¹⁰ halides and oxides, metallocenes and two carbonyls), ωB97M-V is off by a mean of 0.22 eV (2.3%), which passes the limit of 5% that was set beforehand, as do its trends."], "members": [{"member": "Mo(PMe3)", "note": "The quintet of Mo(PMe3) lies too close to its septet to be sure of its spin.", "ωB97M-V": 4.93, "PBE0-D3(BJ)": 5.01, "r²SCAN-D4": 5.12, "B2GP-PLYP-D3(BJ)": 4.91, "CCSD(T)": 5.06}, {"member": "Ru(PMe3)", "note": "In the reference determinant of B2GP-PLYP-D3(BJ), Ru(PMe3) is a mixture of spins (⟨S²⟩ is 2.30, against 2.00 for a pure triplet), which makes B2GP-PLYP-D3(BJ) less sure.", "ωB97M-V": 5.86, "PBE0-D3(BJ)": 5.63, "r²SCAN-D4": 5.64, "B2GP-PLYP-D3(BJ)": 5.77, "CCSD(T)": 5.92}, {"member": "Rh(PMe3)", "ωB97M-V": 6.29, "PBE0-D3(BJ)": 6.18, "r²SCAN-D4": 6.23, "B2GP-PLYP-D3(BJ)": 6.45, "CCSD(T)": 6.42}, {"member": "Ir(PMe3)", "ωB97M-V": 6.71, "PBE0-D3(BJ)": 6.69, "r²SCAN-D4": 6.79, "B2GP-PLYP-D3(BJ)": 6.94, "CCSD(T)": 6.98}, {"member": "Ni(PMe3)", "note": "ωB97M-V is 0.62 eV from CCSD(T) for this value, so the main value is unsure. CCSD(T) is unsure, since its triples move it by 0.86 eV for this value. Its own record has more doubts.", "ωB97M-V": 5.39, "PBE0-D3(BJ)": 5.41, "r²SCAN-D4": 5.92, "B2GP-PLYP-D3(BJ)": 6.59, "CCSD(T)": 6.01}, {"member": "Pd(PMe3)", "ωB97M-V": 6.78, "PBE0-D3(BJ)": 6.76, "r²SCAN-D4": 6.85, "B2GP-PLYP-D3(BJ)": 7.03, "CCSD(T)": 7.01}, {"member": "Pt(PMe3)", "note": "ωB97M-V is 0.43 eV from CCSD(T) for this value, so the main value is unsure.", "ωB97M-V": 6.91, "PBE0-D3(BJ)": 7.02, "r²SCAN-D4": 7.21, "B2GP-PLYP-D3(BJ)": 7.27, "CCSD(T)": 7.34}, {"member": "Cu(PMe3)", "ωB97M-V": 5.1, "PBE0-D3(BJ)": 5.21, "r²SCAN-D4": 5.44, "B2GP-PLYP-D3(BJ)": 5.18, "CCSD(T)": 5.21}, {"member": "Ag(PMe3)", "ωB97M-V": 5.04, "PBE0-D3(BJ)": 5.18, "r²SCAN-D4": 5.33, "B2GP-PLYP-D3(BJ)": 5.18, "CCSD(T)": 5.25}, {"member": "Au(PMe3)", "ωB97M-V": 5.67, "PBE0-D3(BJ)": 5.76, "r²SCAN-D4": 5.91, "B2GP-PLYP-D3(BJ)": 5.77, "CCSD(T)": 5.83}], "agreement": {"margin": 0.05, "all methods": {"on_each_member's_sign": {"agree": 10, "disagree": 0}, "on_each_pair's_order": {"agree": 39, "disagree": 4, "too_close_to_tell": 2}}, "PBE0-D3(BJ) against ωB97M-V": {"on_each_member's_sign": {"agree": 10, "disagree": 0}, "on_each_pair's_order": {"agree": 43, "disagree": 1, "too_close_to_tell": 1}, "mean_difference": 0.017, "mean_absolute_difference_as_percent_of_the_mean_size": 1.6, "mean_absolute_difference_in_changes_between_members_as_percent_of_their_mean_size": 14.4}, "r²SCAN-D4 against ωB97M-V": {"on_each_member's_sign": {"agree": 10, "disagree": 0}, "on_each_pair's_order": {"agree": 42, "disagree": 2, "too_close_to_tell": 1}, "mean_difference": 0.176, "mean_absolute_difference_as_percent_of_the_mean_size": 4.0, "mean_absolute_difference_in_changes_between_members_as_percent_of_their_mean_size": 27.8}, "B2GP-PLYP-D3(BJ) against ωB97M-V": {"on_each_member's_sign": {"agree": 10, "disagree": 0}, "on_each_pair's_order": {"agree": 40, "disagree": 3, "too_close_to_tell": 2}, "mean_difference": 0.241, "mean_absolute_difference_as_percent_of_the_mean_size": 4.5, "mean_absolute_difference_in_changes_between_members_as_percent_of_their_mean_size": 37.9}, "CCSD(T) against ωB97M-V": {"on_each_member's_sign": {"agree": 10, "disagree": 0}, "on_each_pair's_order": {"agree": 41, "disagree": 2, "too_close_to_tell": 2}, "mean_difference": 0.235, "mean_absolute_difference_as_percent_of_the_mean_size": 4.0, "mean_absolute_difference_in_changes_between_members_as_percent_of_their_mean_size": 20.3}}}, {"quantity": "the adiabatic ionisation energy, in eV", "methods_and_checks": ["Single points in PySCF, in a triple-zeta basis with diffuse functions (quadruple zeta for CCSD(T)), on ωB97X-D3(BJ) structures, with a shared spin–orbit shift and, unless the value is vertical, zero-point energy. A member may never have been made. Each ion has the lowest form that any start reached. Other isomers weren't searched for, and may lie lower. The check that follows covers only the members that are marked as within it. On 23 measured adiabatic ionisation energies of transition metals' compounds (small oxides, carbonyls, Cp compounds and three monofluorides), ωB97M-V is off by a mean of 0.22 eV (2.9%), which passes the limit of 5% that was set beforehand, as do its trends."], "members": [{"member": "Mo(PMe3)", "note": "The quintet of Mo(PMe3) lies too close to its septet to be sure of its spin.", "ωB97M-V": 4.87, "PBE0-D3(BJ)": 4.9, "r²SCAN-D4": 4.99, "B2GP-PLYP-D3(BJ)": 4.81, "CCSD(T)": 4.97}, {"member": "Ru(PMe3)", "note": "In the reference determinant of B2GP-PLYP-D3(BJ), Ru(PMe3) is a mixture of spins (⟨S²⟩ is 2.30, against 2.00 for a pure triplet), which makes B2GP-PLYP-D3(BJ) less sure.", "ωB97M-V": 5.64, "PBE0-D3(BJ)": 5.45, "r²SCAN-D4": 5.49, "B2GP-PLYP-D3(BJ)": 5.59, "CCSD(T)": 5.75}, {"member": "Rh(PMe3)", "ωB97M-V": 6.09, "PBE0-D3(BJ)": 6.0, "r²SCAN-D4": 6.07, "B2GP-PLYP-D3(BJ)": 6.28, "CCSD(T)": 6.26}, {"member": "Ir(PMe3)", "ωB97M-V": 6.53, "PBE0-D3(BJ)": 6.53, "r²SCAN-D4": 6.65, "B2GP-PLYP-D3(BJ)": 6.78, "CCSD(T)": 6.83}, {"member": "Ni(PMe3)", "note": "ωB97M-V is 0.68 eV from CCSD(T) for this value, so the main value is unsure. CCSD(T) is unsure, since its triples move it by 0.96 eV for this value. Its own record has more doubts.", "ωB97M-V": 5.24, "PBE0-D3(BJ)": 5.25, "r²SCAN-D4": 5.87, "B2GP-PLYP-D3(BJ)": 6.5, "CCSD(T)": 5.92}, {"member": "Pd(PMe3)", "ωB97M-V": 6.59, "PBE0-D3(BJ)": 6.57, "r²SCAN-D4": 6.67, "B2GP-PLYP-D3(BJ)": 6.85, "CCSD(T)": 6.85}, {"member": "Pt(PMe3)", "note": "ωB97M-V is 0.45 eV from CCSD(T) for this value, so the main value is unsure.", "ωB97M-V": 6.69, "PBE0-D3(BJ)": 6.82, "r²SCAN-D4": 7.02, "B2GP-PLYP-D3(BJ)": 7.07, "CCSD(T)": 7.14}, {"member": "Cu(PMe3)", "ωB97M-V": 5.02, "PBE0-D3(BJ)": 5.11, "r²SCAN-D4": 5.31, "B2GP-PLYP-D3(BJ)": 5.08, "CCSD(T)": 5.12}, {"member": "Ag(PMe3)", "ωB97M-V": 4.99, "PBE0-D3(BJ)": 5.1, "r²SCAN-D4": 5.22, "B2GP-PLYP-D3(BJ)": 5.09, "CCSD(T)": 5.17}, {"member": "Au(PMe3)", "ωB97M-V": 5.53, "PBE0-D3(BJ)": 5.57, "r²SCAN-D4": 5.67, "B2GP-PLYP-D3(BJ)": 5.55, "CCSD(T)": 5.63}], "agreement": {"margin": 0.05, "all methods": {"on_each_member's_sign": {"agree": 10, "disagree": 0}, "on_each_pair's_order": {"agree": 39, "disagree": 4, "too_close_to_tell": 2}}, "PBE0-D3(BJ) against ωB97M-V": {"on_each_member's_sign": {"agree": 10, "disagree": 0}, "on_each_pair's_order": {"agree": 42, "disagree": 1, "too_close_to_tell": 2}, "mean_difference": 0.011, "mean_absolute_difference_as_percent_of_the_mean_size": 1.2, "mean_absolute_difference_in_changes_between_members_as_percent_of_their_mean_size": 13.2}, "r²SCAN-D4 against ωB97M-V": {"on_each_member's_sign": {"agree": 10, "disagree": 0}, "on_each_pair's_order": {"agree": 40, "disagree": 3, "too_close_to_tell": 2}, "mean_difference": 0.177, "mean_absolute_difference_as_percent_of_the_mean_size": 3.7, "mean_absolute_difference_in_changes_between_members_as_percent_of_their_mean_size": 28.8}, "B2GP-PLYP-D3(BJ) against ωB97M-V": {"on_each_member's_sign": {"agree": 10, "disagree": 0}, "on_each_pair's_order": {"agree": 40, "disagree": 3, "too_close_to_tell": 2}, "mean_difference": 0.241, "mean_absolute_difference_as_percent_of_the_mean_size": 4.6, "mean_absolute_difference_in_changes_between_members_as_percent_of_their_mean_size": 44.3}, "CCSD(T) against ωB97M-V": {"on_each_member's_sign": {"agree": 10, "disagree": 0}, "on_each_pair's_order": {"agree": 41, "disagree": 2, "too_close_to_tell": 2}, "mean_difference": 0.245, "mean_absolute_difference_as_percent_of_the_mean_size": 4.3, "mean_absolute_difference_in_changes_between_members_as_percent_of_their_mean_size": 24.2}}}, {"quantity": "the adiabatic electron affinity, in eV", "methods_and_checks": ["Single points in PySCF, in a triple-zeta basis with diffuse functions (quadruple zeta for CCSD(T)), on ωB97X-D3(BJ) structures, with a shared spin–orbit shift and, unless the value is vertical, zero-point energy. A member may never have been made. Each ion has the lowest form that any start reached. Other isomers weren't searched for, and may lie lower. The check that follows covers only the members that are marked as within it. On 36 measured adiabatic electron affinities of transition metals' compounds (mostly oxides and carbonyls, with only two halides), ωB97M-V is off by a mean of 0.20 eV (9.8%), which passes the limit of 12% that was set beforehand, as do its trends."], "members": [{"member": "Mo(PMe3)", "note": "Mo(PMe3)⁻ has 1 stretched or broken Mo–P bond (5.03 Å). Without the long bond, its pieces are Mo (Hirshfeld charge -0.84) and C3H9P (Hirshfeld charge -0.16). So this value isn't comparable with an intact ion's. The quintet of Mo(PMe3) lies too close to its septet to be sure of its spin.", "ωB97M-V": 0.44, "PBE0-D3(BJ)": 0.1, "r²SCAN-D4": 0.08, "B2GP-PLYP-D3(BJ)": 0.24, "CCSD(T)": 0.47}, {"member": "Ru(PMe3)", "note": "ωB97M-V is 0.35 eV from CCSD(T) for this value, so the main value is unsure. In r²SCAN-D4 and B2GP-PLYP-D3(BJ) the adiabatic affinity is above the vertical detachment energy, by up to 0.20 eV in electronic energy, which a method's own lowest structures and states couldn't give. These are single points on ωB97X-D3(BJ)'s, so at least one of the two values is poor there. Its own record has more doubts.", "ωB97M-V": 0.24, "PBE0-D3(BJ)": 0.5, "r²SCAN-D4": 0.78, "B2GP-PLYP-D3(BJ)": 0.48, "CCSD(T)": 0.59}, {"member": "Rh(PMe3)", "note": "In ωB97M-V the anion lies above the neutral and a free electron, so it's at best metastable. ωB97M-V is 0.60 eV from CCSD(T) for this value, so the main value is unsure. Rh(PMe3)⁻ holds its electron so weakly that more diffuse functions might bind it markedly more.", "ωB97M-V": -0.02, "PBE0-D3(BJ)": 0.22, "r²SCAN-D4": 0.47, "B2GP-PLYP-D3(BJ)": 0.62, "CCSD(T)": 0.58}, {"member": "Ir(PMe3)", "note": "In ωB97M-V the anion lies above the neutral and a free electron, so it's at best metastable. ωB97M-V is 0.57 eV from CCSD(T) for this value, so the main value is unsure. Ir(PMe3)⁻ holds its electron so weakly that more diffuse functions might bind it markedly more. Its own record has more doubts.", "ωB97M-V": -0.16, "PBE0-D3(BJ)": 0.07, "r²SCAN-D4": 0.19, "B2GP-PLYP-D3(BJ)": 0.37, "CCSD(T)": 0.41}, {"member": "Ni(PMe3)", "note": "Ni(PMe3)⁻ has 1 stretched or broken Ni–P bond (4.70 Å). Without the long bond, its pieces are Ni (Hirshfeld charge -0.81) and C3H9P (Hirshfeld charge -0.19). So this value isn't comparable with an intact ion's. ωB97M-V is 0.52 eV from CCSD(T) for this value, so the main value is unsure. CCSD(T) is unsure, since its triples move it by 0.69 eV for this value. Its own record has more doubts.", "ωB97M-V": 0.23, "PBE0-D3(BJ)": 0.27, "r²SCAN-D4": -0.28, "B2GP-PLYP-D3(BJ)": -1.07, "CCSD(T)": -0.28}, {"member": "Pd(PMe3)", "note": "The lowest form found of Pd(PMe3)⁻ doesn't hold its electron in ωB97M-V."}, {"member": "Pt(PMe3)", "note": "Pt(PMe3)⁻ holds its electron so weakly that more diffuse functions might bind it markedly more.", "ωB97M-V": 0.13, "PBE0-D3(BJ)": 0.25, "r²SCAN-D4": 0.35, "B2GP-PLYP-D3(BJ)": 0.2, "CCSD(T)": 0.27}, {"member": "Cu(PMe3)", "note": "Cu(PMe3)⁻ has 1 stretched or broken Cu–P bond (4.77 Å). Without the long bond, its pieces are Cu (Hirshfeld charge -0.82) and C3H9P (Hirshfeld charge -0.17). So this value isn't comparable with an intact ion's.", "ωB97M-V": 0.57, "PBE0-D3(BJ)": 0.52, "r²SCAN-D4": 0.38, "B2GP-PLYP-D3(BJ)": 0.44, "CCSD(T)": 0.61}, {"member": "Ag(PMe3)", "note": "Ag(PMe3)⁻ has 1 stretched or broken Ag–P bond (4.78 Å). Without the long bond, its pieces are Ag (Hirshfeld charge -0.82) and C3H9P (Hirshfeld charge -0.18). So this value isn't comparable with an intact ion's.", "ωB97M-V": 0.88, "PBE0-D3(BJ)": 0.87, "r²SCAN-D4": 0.84, "B2GP-PLYP-D3(BJ)": 0.88, "CCSD(T)": 1.05}, {"member": "Au(PMe3)", "note": "Au(PMe3)⁻ has 1 stretched or broken Au–P bond (4.49 Å). Without the long bond, its pieces are Au (Hirshfeld charge -0.79) and C3H9P (Hirshfeld charge -0.21). So this value isn't comparable with an intact ion's.", "ωB97M-V": 1.07, "PBE0-D3(BJ)": 1.07, "r²SCAN-D4": 1.03, "B2GP-PLYP-D3(BJ)": 1.15, "CCSD(T)": 1.34}], "agreement": {"margin": 0.05, "all methods": {"on_each_member's_sign": {"agree": 6, "disagree": 2, "too_close_to_tell": 1}, "on_each_pair's_order": {"agree": 21, "disagree": 13, "too_close_to_tell": 2}}, "PBE0-D3(BJ) against ωB97M-V": {"on_each_member's_sign": {"agree": 7, "disagree": 1, "too_close_to_tell": 1}, "on_each_pair's_order": {"agree": 26, "disagree": 4, "too_close_to_tell": 6}, "mean_difference": 0.0544, "mean_absolute_difference_as_percent_of_the_mean_size": 34.5, "mean_absolute_difference_in_changes_between_members_as_percent_of_their_mean_size": 44.4}, "r²SCAN-D4 against ωB97M-V": {"on_each_member's_sign": {"agree": 6, "disagree": 2, "too_close_to_tell": 1}, "on_each_pair's_order": {"agree": 24, "disagree": 10, "too_close_to_tell": 2}, "mean_difference": 0.0511, "mean_absolute_difference_as_percent_of_the_mean_size": 73.3, "mean_absolute_difference_in_changes_between_members_as_percent_of_their_mean_size": 92.9}, "B2GP-PLYP-D3(BJ) against ωB97M-V": {"on_each_member's_sign": {"agree": 6, "disagree": 2, "too_close_to_tell": 1}, "on_each_pair's_order": {"agree": 23, "disagree": 10, "too_close_to_tell": 3}, "mean_difference": -0.00778, "mean_absolute_difference_as_percent_of_the_mean_size": 85.3, "mean_absolute_difference_in_changes_between_members_as_percent_of_their_mean_size": 123.7}, "CCSD(T) against ωB97M-V": {"on_each_member's_sign": {"agree": 6, "disagree": 2, "too_close_to_tell": 1}, "on_each_pair's_order": {"agree": 25, "disagree": 7, "too_close_to_tell": 4}, "mean_difference": 0.184, "mean_absolute_difference_as_percent_of_the_mean_size": 71.7, "mean_absolute_difference_in_changes_between_members_as_percent_of_their_mean_size": 78.2}}}, {"quantity": "the peak of the total cross section for ionisation by electrons, in Å²", "methods_and_checks": ["The binary-encounter-Bethe (BEB) model, on PySCF's Hartree–Fock orbitals with its threshold moved to DFT's ionisation energy, or on G₀W₀'s levels from ωB97X-D3(BJ). Both have core potentials beyond Ne. On 1 measured peak cross section of a transition metal's compound, BEB on Hartree–Fock's levels is off by 0.30 Å² (2.0%), but that is too few to judge."], "members": [{"member": "Mo(PMe3)", "note": "The quintet of Mo(PMe3) lies too close to its septet to be sure of its spin.", "BEB on Hartree–Fock's levels": 19.0, "BEB on G₀W₀'s levels": 22.0}, {"member": "Ru(PMe3)", "note": "Hartree–Fock's electronic state is only partly like DFT's, so the sum on its levels is rougher than usual. G₀W₀'s first level is over 10% from ωB97M-V's vertical ionisation energy, so the rates, which depend strongly on the threshold, are rougher than usual. Its own record has more doubts.", "BEB on Hartree–Fock's levels": 17.8, "BEB on G₀W₀'s levels": 23.8}, {"member": "Rh(PMe3)", "note": "Hartree–Fock's electronic state is only partly like DFT's, so the sum on its levels is rougher than usual.", "BEB on Hartree–Fock's levels": 17.9, "BEB on G₀W₀'s levels": 23.5}, {"member": "Ir(PMe3)", "BEB on Hartree–Fock's levels": 19.5, "BEB on G₀W₀'s levels": 24.0}, {"member": "Ni(PMe3)", "note": "The triplet of Ni(PMe3) lies too close to its singlet to be sure of its spin.", "BEB on Hartree–Fock's levels": 17.2, "BEB on G₀W₀'s levels": 21.0}, {"member": "Pd(PMe3)", "BEB on Hartree–Fock's levels": 19.7, "BEB on G₀W₀'s levels": 23.3}, {"member": "Pt(PMe3)", "BEB on Hartree–Fock's levels": 20.6, "BEB on G₀W₀'s levels": 24.0}, {"member": "Cu(PMe3)", "BEB on Hartree–Fock's levels": 15.2, "BEB on G₀W₀'s levels": 18.3}, {"member": "Ag(PMe3)", "BEB on Hartree–Fock's levels": 17.5, "BEB on G₀W₀'s levels": 20.4}, {"member": "Au(PMe3)", "BEB on Hartree–Fock's levels": 18.4, "BEB on G₀W₀'s levels": 21.5}], "agreement": {"BEB on G₀W₀'s levels against BEB on Hartree–Fock's levels": {"on_each_member's_sign": {"agree": 10, "disagree": 0}, "on_each_pair's_order": {"agree": 35, "disagree": 9, "too_close_to_tell": 1}, "mean_difference": 3.9, "mean_absolute_difference_as_percent_of_the_mean_size": 21.3, "mean_absolute_difference_in_changes_between_members_as_percent_of_their_mean_size": 69.1}}}, {"quantity": "the mean static electronic polarisability, in Å³", "methods_and_checks": ["ωB97M-V without its VV10 term, in PySCF, with all electrons in x2c-TZVPPall and diffuse functions. The polarisability is the electronic part alone, from the dipole in small static fields. The check that follows covers only the members that are marked as within it. On 16 measured polarisabilities (of hydrides, halides, three metallocenes and OsO4), ωB97M-V is off by a mean of 0.31 Å³ (3.6%), which passes the limit of 6% that was set beforehand, as do its trends."], "members": [{"member": "Mo(PMe3)", "note": "The quintet of Mo(PMe3) lies too close to its septet to be sure of its spin.", "ωB97M-V": 25.1}, {"member": "Ru(PMe3)", "note": "In the reference determinant of B2GP-PLYP-D3(BJ), Ru(PMe3) is a mixture of spins (⟨S²⟩ is 2.30, against 2.00 for a pure triplet), which makes B2GP-PLYP-D3(BJ) less sure.", "ωB97M-V": 19.3}, {"member": "Rh(PMe3)", "ωB97M-V": 16.7}, {"member": "Ir(PMe3)", "ωB97M-V": 17.6}, {"member": "Ni(PMe3)", "note": "The triplet of Ni(PMe3) lies too close to its singlet to be sure of its spin.", "ωB97M-V": 16.6}, {"member": "Pd(PMe3)", "ωB97M-V": 15.0}, {"member": "Pt(PMe3)", "ωB97M-V": 16.0}, {"member": "Cu(PMe3)", "ωB97M-V": 19.3}, {"member": "Ag(PMe3)", "ωB97M-V": 21.5}, {"member": "Au(PMe3)", "ωB97M-V": 17.3}]}]}